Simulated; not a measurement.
{"formula": "SrSbO2Cl", "space_group": "Cmcm", "property": "relaxed structure and formation energy", "method": {"name": "r²SCAN", "program": "dft", "known_error": "On oxides and halides in our tests, it missed measured formation enthalpies by 0.07 eV per atom and volumes by 1% on average. Its competing phases and elements may have used any of our builds. Put on one zero, their energies agreed within 0.13 meV per atom in nine of ten, but about one magnetic run in fifty ended in another state."}, "notes": ["A learned potential took the relaxation's first steps, and DFT finished it. No distortion of lower symmetry was looked for, except any that an order of spins or orbitals brings, so the crystal may be unstable against one.", "The values with spin–orbit coupling rest on a further run, with no atom moved. All the others leave it out.", "The hull is built from a list of measured and predicted phases of these elements, in the same method. Most of those were relaxed by a learned potential and then loosely by DFT, which in a few left the potential's cell as it was.", "Our list of phases has no other structure of this formula, so none was compared.", "The gap in r²SCAN is typically 20 to 30% too narrow, by our tests."], "structure": {"cell": {"a": 5.672, "b": 12.153, "c": 5.459}, "sites": [["Sr", "4c", 0, 0.1216, 0.25], ["Sb", "4c", 0, 0.4248, 0.25], ["O", "8e", 0.2753, 0, 0], ["Cl", "4c", 0, 0.7563, 0.25]], "relaxed_in": "r²SCAN", "before_relaxation": {"source": "a calculated one, made by putting other elements into a structure from the Materials Project or the Crystallography Open Database and relaxing it with the learned potential PET-OMat", "space_group": "Cmcm", "cell": {"a": 5.721, "b": 12.486, "c": 5.492}, "sites": [["Sr", "4c", 0, 0.1188, 0.25], ["Sb", "4c", 0, 0.425, 0.25], ["O", "8e", 0.2742, 0, 0], ["Cl", "4c", 0, 0.7569, 0.25]]}}, "values": {"formation_energy_eV_per_atom": -2.319, "energy_above_hull_meV_per_atom": 0, "cohesive_energy_eV_per_atom": 4.58, "band_gap_eV": 3.6, "gap_is_direct": false, "least_direct_gap_eV": 3.66, "density_g_per_cm3": 4.89, "volume_Å3_per_atom": 18.81, "magnetic_order": "none", "formation_energy_with_spin_orbit_eV_per_atom": -2.312, "band_gap_with_spin_orbit_eV": 3.57, "least_direct_gap_with_spin_orbit_eV": 3.64, "dimensions_of_bonding": 3, "is_polar": false, "nearest_neighbours_Å": {"Sb–O": 2.08, "Sr–O": 2.55, "Sr–Cl": 3.11}, "neighbours": {"Sr": "4 O at 2.55 Å and 4 Cl (2 at 3.11 and 2 at 3.27 Å)", "Sb": "4 O at 2.08 Å [SbO₄, all to one side, with angles of 76, 82 and 128°]", "O": "2 Sb at 2.08 Å (104° apart) and 2 Sr at 2.55 Å", "Cl": "4 Sr (2 at 3.11 and 2 at 3.27 Å)"}, "shortest_distances_of_other_pairs_Å": {"Sb–Sb": 3.29, "Sr–Sb": 3.68}, "lowest_mixture_of_other_formulas": [{"formula": "SrSb2O4", "space_group": "C2/m", "share_of_atoms": 0.7, "formation_energy_eV_per_atom": -2.017, "structure_is_by_analogy": true}, {"formula": "SrCl2", "space_group": "Fm-3m", "share_of_atoms": 0.3, "formation_energy_eV_per_atom": -2.853, "structure_is_from": "the Materials Project"}], "energy_above_that_mixture_meV_per_atom": -51}, "notes_on_the_results": {"notes": ["Through its 4 O and 4 Cl, Sr shares edges with 6 Sr and 2 Sb, and corners with 4 Sr and 4 Sb. Through its 4 O, Sb shares edges with 2 Sr and 2 Sb, and corners with 4 Sr.", "The formation energy is relative to fcc Sr (ferromagnetic in r²SCAN, unlike the real metal; the moments lower that metal by about 8 meV per Sr atom), rhombohedral Sb, O₂ molecules and Cl₂ molecules.", "The relaxed crystal is itself among the listed phases, one from OQMD.", "No moments survive from a start with parallel spins.", "The band gap is indirect, from the zone-boundary point k = (0.5, 0.5, 0) to a point near k = (0.33, 0, 0). The least direct gap lies at a point near k = (0.4, 0, 0). Here k is in the reciprocal axes of the conventional cell."]}, "run_times": {"relaxation_and_ground_state": ["The learned potential PET-MAD, first guess at the structure, which DFT may not use (10 atoms): 17 s on 4 vCPUs (Intel Xeon).", "r²SCAN single point, 3 runs (10 atoms): from 8 s (36 k-points) to 12 s (48 k-points, spin-polarised) on 4 vCPUs (Intel Xeon), summing to 31 s.", "r²SCAN relaxation (10 atoms, 48 k-points, 5 steps): 22 s on 4 vCPUs (Intel Xeon).", "r²SCAN single point with band energies, 2 runs (10 atoms, 48 k-points): 11 s (bands at 41 k-points) and 27 s (bands at 76 k-points) on 4 vCPUs (Intel Xeon).", "r²SCAN+SOC single point with band energies (10 atoms, 36 k-points, bands at 14 k-points): 7 s on 16 vCPUs (Intel Xeon).", "Together these used 9.1 vCPU-minutes."]}}